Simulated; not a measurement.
{"formula": "SrCu(SO4)2", "space_group": "P-1", "property": "magnetic ground state among collinear orders", "method": {"name": "r²SCAN", "program": "dft", "known_error": "On insulators without a U in our tests, it told rightly whether a magnet has a net moment or is an antiferromagnet in 124 of 135, missed measured ordered moments by 0.4 μB on average, and gave an order to 9 of 22 that really have none. Its competing phases and elements may have used any of our builds. Put on one zero, their energies agreed within 0.13 meV per atom in nine of ten, but about one magnetic run in fifty ended in another state."}, "notes": ["The moments are spins alone, and a site's is that within a sphere whose radius is about 0.4 of its atom's shortest bond.", "A label such as O1 counts that element's sites, in the structure's order."], "caution": "Some of these results are doubtful; see the notes after them.", "structure": {"cell": {"a": 4.692, "b": 4.783, "c": 7.589, "alpha": 87.3, "beta": 72.13, "gamma": 61.6}, "sites": [["Sr", "1a", 0, 0, 0], ["Cu", "1g", 0, 0.5, 0.5], ["S", "2i", 0.4866, 0.2624, 0.7395], ["O", "2i", 0.1736, 0.7501, 0.3263], ["O", "2i", 0.2349, 0.5314, 0.6688], ["O", "2i", 0.361, 0.3292, 0.9462], ["O", "2i", 0.4844, 0.0441, 0.31]], "relaxed_in": "r²SCAN", "starting_structure": "a calculated one from the Alexandria database"}, "values": {"magnetic_order": "antiferromagnetic", "kind_of_order_is_decided_in_this_method": true, "net_moment_μB_per_formula_unit": 0.0, "site_moments_μB": {"Cu": [0.74, -0.74], "O1": [0.04, -0.04], "O2": [0.04, -0.04]}, "list_of_orders_from_another_structure_or_filling": [{"order": "the ground state's order (spins opposed in 2/3 of the Cu–Cu pairs at 4.77 Å and 1/3 at 7.60 Å)", "energy_meV_per_magnetic_atom": -67}, {"order": "spins opposed in 2/3 of the Cu–Cu pairs at 4.77 Å and 2/3 at 7.60 Å", "energy_meV_per_magnetic_atom": -67}, {"order": "parallel spins", "energy_meV_per_magnetic_atom": 0}, {"order": "spins opposed in none of the Cu–Cu pairs at 4.77 Å and all at 7.60 Å", "energy_meV_per_magnetic_atom": 0.7}]}, "ground_state": {"method": "r²SCAN", "program": "dft", "energy_above_hull_meV_per_atom": 39}, "notes_on_the_results": {"notes": ["By their coarse meshes of k-points, the list's energies can be several meV off.", "The crystal's relaxation began in space group R-3 with 12 atoms in the primitive cell, and didn't keep that symmetry.", "Spins are opposed in all of the Cu–Cu pairs at 4.69 Å and in all at 4.78 Å. The spins form alternating (110) layers, 4.0 Å apart.", "This is the lowest state found from seven collinear starts. The list's distances and energies, per Cu, are from rougher runs with fewer k-points, on the structure to which parallel spins first relaxed. With the two compared states relaxed and with the full k-points, this state lies 0.9 meV per Cu below parallel spins. The list leaves out the state without moments, which lies at +308. In the list, the states at 0 and +0.7 are metals.", "Parallel spins gain 280 meV per Cu on leaving the crystal's symmetry, under which the electrons share a degenerate level's orbitals equally. That comes from filling some of those orbitals rather than others, together with the distortion, and mostly from the filling if the atoms hardly move. The comparison of the orders allows for it.", "The list is from before parallel spins gained 280 meV per Cu, so its differences hold much of that gain, and aren't couplings of the spins.", "Without a U, the gap in r²SCAN of a compound with moments on an open d shell can be several times too narrow."]}}